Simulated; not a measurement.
{"formula": "SrSe", "space_group": "Fm-3m", "property": "relaxed structure and ground state", "method": {"name": "LAK", "program": "VASP 6.6.1", "in_general": "The crystal is relaxed with density functional theory in VASP, a plane-wave PAW code, using LAK, a meta-GGA functional, with spin. DFT starts from a learned potential's guess (PET-MAD or PET-OMat) where that lies near the starting structure, and from the starting structure too where the guess goes far. A few collinear magnetic orders are tried wherever a moment survives, and the relaxation keeps the starting symmetry unless such an order lowers it. All this is at 0 K, for perfectly ordered crystals, without zero-point energy, spin–orbit coupling, a Hubbard U or long-range dispersion forces. VASP gives the energies, forces and stresses, and our own optimiser moves the atoms and the cell, with the stress corrected for the finite cutoff."}, "structure": {"cell": {"a": 6.326}, "sites": [["Sr", "4a", 0, 0, 0], ["Se", "4b", 0.5, 0.5, 0.5]], "relaxed_in": "LAK", "starting_structure": "a measured one from the Crystallography Open Database", "before_relaxation": {"space_group": "Fm-3m", "cell": {"a": 6.23}, "sites": [["Sr", "4a", 0, 0, 0], ["Se", "4b", 0.5, 0.5, 0.5]]}}, "values": {"volume_Å3_per_atom": 31.65, "density_g_per_cm3": 4.37, "formation_energy_eV_per_atom": -2.296, "band_gap_eV": 2.91, "least_direct_gap_eV": 3.46, "magnetic_order": "none"}, "measured": ["Measured at an unlisted temperature: a = 6.230 Å (Wyckoff, Crystal Structures, volume 1, 1963; COD 9008729). The relaxed volume is 4.7% larger."], "notes_on_the_results": {"notes": ["Relaxed SrSe: space group Fm-3m, 2 atoms in the primitive cell, 31.65 Å³ per atom, 4.37 g/cm³", "Neighbours: Sr has 6 Se at 3.16 Å [SrSe₆ octahedron]. Se has 6 Sr at 3.16 Å.", "Formation energy: −2.296 eV per atom, from fcc Sr (space group Fm-3m) and trigonal Se (space group P3_121).", "Magnetism: no moments survive from a start with parallel spins.", "Band gap (LAK): 2.91 eV, indirect, from Γ to X. The least direct gap is 3.46 eV, at X."]}, "run_times": {"this_calculation": ["VASP, LAK single point, 2 runs (2 atoms): 20 s (4×4×4 k-mesh, spin-polarised, light settings) and 31 s (7×7×7 k-mesh) on 4 vCPUs (AMD EPYC).", "The learned potential PET-OMat, finite-difference Hessian to precondition DFT's relaxation (2 atoms): 10 s on 4 vCPUs (AMD EPYC).", "VASP, LAK relaxation (2 atoms, 4×4×4 k-mesh, 3 steps): 49 s on 4 vCPUs (AMD EPYC).", "VASP, LAK single point with band energies (2 atoms, 5×5×5 k-mesh, bands at 66 k-points): 76 s on 4 vCPUs (AMD EPYC).", "Together these used 12 vCPU-minutes."]}}